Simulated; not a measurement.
{"formula": "LiDyZrS4", "space_group": "Imma", "property": "effective masses", "method": {"name": "r²SCAN without spin–orbit coupling or phonons, as the bare bands' conductivity masses, averaged over each edge's carriers at 300 K", "program": "Our DFT code and BoltzTraP2 26.3.1", "known_error": "We have no test with 4f electrons in the core, and in our tests against HSE06 with spin–orbit coupling, r²SCAN's mean masses were 8% off for the electrons of 12 semiconductors and 13% off for the holes of nine, which were mostly too light."}, "notes": ["A carrier's mass is the harmonic mean over directions.", "The distance to the next band is the least at one k-point, among the states within 0.1 eV of the edge.", "Real 4f levels, which are left out, can lie within the gap, and then take the place of a band edge.", "The remaining notes are on the crystal's structure and ground state.", "Dy is calculated as trivalent, with its 4f electrons held in the core, so their moment and levels are left out. Its PAW file is pslibrary's, regenerated with an added f projector that was set by agreement with VASP.", "The gap in r²SCAN is typically 20 to 30% too narrow, by our tests."], "structure": {"cell": {"a": 7.561, "b": 7.858, "c": 10.942}, "sites": [["Li", "4e", 0, 0.25, 0.6213], ["Dy", "4a", 0, 0, 0], ["Zr", "4c", 0.25, 0.25, 0.25], ["S", "8h", 0, 0.0232, 0.2496], ["S", "8i", 0.2459, 0.25, 0.016]], "relaxed_in": "r²SCAN", "starting_structure": "a calculated one from the Alexandria database"}, "values": {"electron_mass_mₑ": 0.56, "electron_masses_by_direction_mₑ": {"along a": 0.33, "along b": 0.67, "along c": 1.1}, "electron_density_of_states_mass_mₑ": 0.59, "effective_density_of_conduction_states_at_300_K_per_cm3": 1.1e+19, "conduction_bottom_at": "Γ", "distance_to_the_next_conduction_band_eV": 0.2, "hole_mass_mₑ": 0.81, "hole_masses_by_direction_mₑ": {"along a": 0.42, "along c": 1.2, "along b": 2.0}, "hole_density_of_states_mass_mₑ": 0.93, "effective_density_of_valence_states_at_300_K_per_cm3": 2.3e+19, "valence_top_at": "Γ", "distance_to_the_next_valence_band_eV": 0.04}, "ground_state": {"method": "r²SCAN", "program": "our DFT code", "energy_above_hull_meV_per_atom": 4, "magnetic_order_without_4f_moments": "none"}, "run_times": {"this_property": ["Our DFT code, r²SCAN single point with band energies (14 atoms, 3×3×3 k-mesh, bands at 38 k-points): 20 s on 4 vCPUs (Intel Xeon).", "Our DFT code, r²SCAN single point with band energies, 5 runs (14 atoms, 3×3×3 k-mesh): from 5 s (bands at 92 k-points) to 19 s (bands at 320 k-points) on 16 vCPUs, summing to 67 s.", "BoltzTraP2, band interpolation and Boltzmann transport (14 atoms, 5 bands, 548 irreducible k-points): 14 s on 4 vCPUs (AMD EPYC).", "Together these used 20 vCPU-minutes."]}}